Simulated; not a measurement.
{"formula": "ScZrCoCu", "space_group": "F-43m", "property": "relaxed structure and formation energy", "method": {"name": "r²SCAN", "program": "dft", "known_error": "On magnetic metals in our tests, it missed measured formation enthalpies by 0.08 eV per atom and volumes by 2% on average. Its competing phases and elements may have used any of our builds. Put on one zero, their energies agreed within 0.13 meV per atom in nine of ten, but about one magnetic run in fifty ended in another state."}, "notes": ["A learned potential took the relaxation's first steps, and DFT finished it. No distortion of lower symmetry was looked for, except any that an order of spins or orbitals brings, so the crystal may be unstable against one.", "The hull is built from a list of measured and predicted phases of these elements, in the same method. Most of those were relaxed by a learned potential and then loosely by DFT, which in a few left the potential's cell as it was.", "In our tests the cohesive energies of 22 transition metals missed by 0.4 eV per atom on average, and a compound carries its elements' errors in proportion.", "The states at the Fermi level are averaged over about 0.1 eV.", "Our list of phases has no other structure of this formula, so none was compared.", "r²SCAN puts the magnetic metals Cr, Fe and Co too low in energy beside many of their compounds, so one that has been made can seem unstable, most of all where that element is among its competing phases. In our tests, the formation energies of CoSb, Co₂P, Zr₂Co, HfCo₂, FeGe, FeSi and Cr₃Si lay about 0.1 to 0.2 eV per atom above measured ones, but those of Pt's alloys with Cr or Fe (CrPt₃, FePt, FePt₃ and Fe₃Pt) lay about as far below.", "r²SCAN can give a metal moments that are too large, or that the real one lacks, and can choose the wrong order."], "structure": {"cell": {"a": 6.424}, "sites": [["Sc", "4a", 0, 0, 0], ["Zr", "4b", 0.5, 0.5, 0.5], ["Co", "4c", 0.25, 0.25, 0.25], ["Cu", "4d", 0.75, 0.75, 0.75]], "relaxed_in": "r²SCAN", "before_relaxation": {"source": "a calculated one from the Alexandria database", "space_group": "F-43m", "cell": {"a": 6.421}, "sites": [["Sc", "4a", 0, 0, 0], ["Zr", "4b", 0.5, 0.5, 0.5], ["Co", "4c", 0.25, 0.25, 0.25], ["Cu", "4d", 0.75, 0.75, 0.75]]}}, "values": {"formation_energy_eV_per_atom": -0.239, "energy_above_hull_meV_per_atom": 55, "cohesive_energy_eV_per_atom": 4.82, "band_gap_eV": 0.0, "states_at_fermi_level_per_eV_per_atom": 0.59, "unenhanced_sommerfeld_coefficient_mJ_per_K2_per_mol_of_atoms": 1.4, "density_g_per_cm3": 6.48, "volume_Å3_per_atom": 16.57, "magnetic_order": "ferromagnetic", "kind_of_order_is_decided_in_this_method": true, "net_moment_μB_per_formula_unit": 0.45, "dimensions_of_bonding": 3, "is_polar": false, "nearest_neighbours_Å": {"Sc–Cu": 2.78, "Zr–Co": 2.78}, "neighbours": {"Sc": "4 Cu at 2.78 Å, 4 Co at 2.78 Å and 6 Zr at 3.21 Å", "Zr": "4 Co at 2.78 Å, 4 Cu at 2.78 Å and 6 Sc at 3.21 Å", "Co": "4 Zr at 2.78 Å, 4 Sc at 2.78 Å and 6 Cu at 3.21 Å", "Cu": "4 Sc at 2.78 Å, 4 Zr at 2.78 Å and 6 Co at 3.21 Å"}, "lowest_mixture_of_other_formulas": [{"formula": "ZrCo", "space_group": "Pm-3m", "share_of_atoms": 0.5, "formation_energy_eV_per_atom": -0.318, "structure_is_from": "the Materials Project"}, {"formula": "ScCu", "space_group": "Pm-3m", "share_of_atoms": 0.5, "formation_energy_eV_per_atom": -0.27, "structure_is_from": "the Materials Project"}], "energy_above_that_mixture_meV_per_atom": 55}, "notes_on_the_results": {"notes": ["The formation energy is relative to hcp Sc (ferromagnetic in r²SCAN, unlike the real metal; the moments lower that metal by about 40 meV per Sc atom), ω-Zr (lower in r²SCAN than its usual form), ferromagnetic fcc Co (lower in r²SCAN than its usual form) and fcc Cu."]}, "run_times": {"relaxation_and_ground_state": ["The learned potential PET-OMat, first guess at the structure, which DFT may not use (4 atoms): 14 s on 4 vCPUs (AMD EPYC).", "r²SCAN single point, 7 runs: from 5 s (4 atoms, 9×9×9 k-mesh, light settings) to 21 s (8 atoms, 432 k-points, spin-polarised, light settings) on 4 vCPUs (AMD EPYC), summing to 71 s.", "r²SCAN single point, 4 runs (spin-polarised): from 12 s (16 atoms, 256 k-points, light settings) to 54 s (16 atoms, 1,024 k-points) on 16 vCPUs (AMD EPYC), summing to 95 s.", "r²SCAN relaxation (4 atoms, 8×8×8 k-mesh, spin-polarised, 5 steps): 13 s on 4 vCPUs (AMD EPYC).", "r²SCAN relaxation, 3 runs (spin-polarised, 4 steps): from 7 s (4 atoms, 15×15×15 k-mesh) to 27 s (8 atoms, 864 k-points) on 16 vCPUs (AMD EPYC), summing to 43 s.", "r²SCAN single point with band energies (4 atoms, 16×16×16 k-mesh, bands at 132 k-points, spin-polarised): 35 s on 4 vCPUs (AMD EPYC).", "Together these used 46 vCPU-minutes."]}}